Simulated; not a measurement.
{"formula": "C6H6ClN", "space_group": "Pnma", "property": "orbital make-up of the electronic states", "method": {"name": "r²SCAN+rVV10, with Löwdin's projections of the states", "program": "our DFT code", "known_error": "In our tests on 61 crystals, our DFT code and VASP agreed within 0.05 eV on a centre and 1 point on a share nine times in ten, but another choice of orbitals often changes a share by 10 to 60% of itself, and typically moves a centre by 0.1 eV, or by 0.3 for an early metal's d and 0.7 for a metal's p."}, "notes": ["Our DFT code projects the states on free atoms' orbitals, made orthogonal by Löwdin's method, and our own script averages over energy, so counts and shares are approximate.", "A shell's centre is the mean energy of the middle 80% of its filled states, over all its element's atoms, and its marks are the means around their 10% and 90% points. Its count includes its share of the bonds, so a formally empty shell has one too.", "Energies are from the valence-band top, and states are counted down to −12 eV. A shell may have gaps between its marks, so its centre is a mean and needn't be a level. Weight in a distant band can pull a mark far out, and the centre too.", "The shares of the highest filled and the lowest empty state are means over any states that are degenerate with them. Those within 0.3 eV can differ, since a flatter band nearby can outweigh that state.", "The rest of the states lies in shells that aren't named, such as most elements' outer s, or in no orbital, as between the atoms.", "The remaining notes are on the crystal's structure and ground state.", "In a crystal of molecules, the gap in r²SCAN+rVV10 was typically 35 to 45% narrower than by G₀W₀ in our tests."], "caution": "Some of these results are doubtful; see the notes after them.", "values": {"filled_shells": {"C 2p": {"electrons_per_atom": 2.8, "centre_eV": -5.38, "lower_mark_eV": -10.0, "upper_mark_eV": -1.4}, "H 1s": {"electrons_per_atom": 0.6, "centre_eV": -6.84, "lower_mark_eV": -10.4, "upper_mark_eV": -4.0}, "N 2p": {"electrons_per_atom": 4.1, "centre_eV": -5.76, "lower_mark_eV": -9.4, "upper_mark_eV": -0.6}, "Cl 3p": {"electrons_per_atom": 5.1, "centre_eV": -4.0, "lower_mark_eV": -7.3, "upper_mark_eV": -2.3}}, "shares_within_0.3_eV_of_the_valence_band_top_percent": {"C 2p": 56, "N 2p": 31, "Cl 3p": 9, "the rest": 2}, "shares_within_0.3_eV_of_the_conduction_band_bottom_percent": {"C 2p": 92, "the rest": 7}, "shares_of_the_highest_filled_state_percent": {"C 2p": 58, "N 2p": 28, "Cl 3p": 11, "H 1s": 1, "the rest": 2}, "shares_of_the_lowest_empty_state_percent": {"C 2p": 93, "the rest": 7}}, "structure": {"cell": {"a": 8.47, "b": 7.112, "c": 9.053}, "sites": [["C", "4c", 0.1181, 0.25, 0.1059], ["C", "4c", 0.3731, 0.25, 0.9106], ["C", "8d", 0.1836, 0.0804, 0.0554], ["C", "8d", 0.1898, 0.5801, 0.4581], ["H", "8d", 0.0664, 0.6307, 0.7814], ["H", "8d", 0.1346, 0.552, 0.093], ["H", "8d", 0.1393, 0.0516, 0.4204], ["N", "4c", -0.0028, 0.25, 0.2078], ["Cl", "4c", 0.0363, 0.25, 0.707]], "relaxed_in": "r²SCAN+rVV10", "starting_structure": "a measured one from the Crystallography Open Database"}, "ground_state": {"method": "r²SCAN+rVV10", "program": "our DFT code", "energy_above_hull_meV_per_atom": 252, "magnetic_order": "none"}, "notes_on_the_results": {"notes": ["What a shell has below the lowest energy that is counted, as in the 2s bands of N, O and F, is left out, so its count can be short. That limit may run through a band here, so the marks and centres of H 1s may depend on it.", "The remaining notes are on the crystal's structure and ground state.", "Learned potentials relaxed some other structures of this formula and put them higher, and DFT didn't calculate them, so one may still be lower."]}, "run_times": {"this_property": ["Our DFT code, r²SCAN+rVV10 single point with density of states (56 atoms, 36 k-points, 336-point k-mesh for the density of states): 1.7 min on 16 vCPUs (Intel Xeon)."]}}